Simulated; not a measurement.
{"formula": "Sn6SiO8", "space_group": "P6_3mc", "property": "surface energy and band edges", "of": {"face": "(1 1 -2 0)", "termination": "2 Sn, with O at 0.23 Å beneath it as cut"}, "method": {"name": "r²SCAN on a slab, with HSE06 for the band edges that are marked so", "program": "dft", "known_error": "In our tests on ten faces, ionisation energies were on average 0.4 eV off in HSE06 and 0.8 in r²SCAN, and up to 1.1 and 1.7 too low (MgO), and seven faces' affinities 0.3 and 0.4 eV off on average, and up to 0.9 and 1.2; the surface energy is untested."}, "notes": ["The band edges are the crystal's own, and leave out the face's states in the gap.", "The cut parts a slightly buckled plane of atoms, and a face that ends in the whole plane can have very different values.", "The cut breaks 8.0 Sn–O (2.41 to 2.48 Å) bonds per nm², for the two new faces together.", "The slab is bare and stoichiometric. A learned potential (PET-OMat) chose its cut and starting positions, from which r²SCAN relaxed it, with its middle held. A reconstruction may have been missed.", "The values leave out spin–orbit coupling.", "The remaining notes are on the crystal's structure and ground state.", "The gap in r²SCAN is typically 20 to 30% too narrow, by our tests."], "caution": "Some of these results are doubtful; see the notes after them.", "values": {"surface_energy_J_per_m2": 0.23, "ionisation_energy_eV": 5.49, "electron_affinity_eV": 3.4, "ionisation_energy_hse06_eV": 5.72, "electron_affinity_hse06_eV": 3.18, "gap_at_face_eV": 1.8, "filled_surface_states_above_valence_top_eV": 0.29, "tensile_surface_stress_averaged_over_directions_N_per_m": -0.8, "outer_atoms_move_out_from_slab_middle_A": {"Sn": -0.1}}, "structure": {"cell": {"a": 7.321, "c": 11.847}, "sites": [["Sn", "6c", 0.1723, 0.8277, 0], ["Sn", "6c", 0.4941, 0.5059, 0.2425], ["Si", "2b", "1/3", "2/3", 0.499], ["O", "2b", "1/3", "2/3", 0.3601], ["O", "2b", "1/3", "2/3", 0.9781], ["O", "6c", 0.1933, 0.8067, 0.1744], ["O", "6c", 0.4559, 0.5441, 0.546]], "relaxed_in": "r²SCAN", "starting_structure": "a measured one from the Crystallography Open Database", "slab": {"atoms": 150, "thickness_A": 18.3, "surface_cell": {"a": 11.85, "b": 12.68, "gamma": 90.0}}}, "ground_state": {"method": "r²SCAN", "program": "dft", "energy_above_hull_meV_per_atom": 45, "magnetic_order": "none"}, "notes_on_the_results": {"notes": ["Relaxing moves O atoms by up to 1.4 Å, so the values are of a face that has rearranged, and may no longer end as it was cut.", "The surface energy isn't converged with thickness: a thinner slab gives 0.31 J/m².", "Relaxed in a learned potential, the crystal itself gains a little by distorting, which may have lowered this surface energy by up to 0.02 J/m²."]}, "run_times": {"this_property": ["The learned potential PET-OMat, first guess at the structure, which DFT may not use (30 atoms): 8 s on 4 vCPUs (Intel Xeon).", "The learned potential PET-OMat, screening and relaxations of candidate slabs, 5 runs: from 12 s (at most 128 atoms) to 10 min (at most 128 atoms, 10 faces) on 16 vCPUs (Intel Xeon), summing to 21 min.", "r²SCAN relaxation in a fixed cell, 6 runs (cell with vacuum): from 44 s (60 atoms, 6 k-points, 5 steps) to 7.7 min (240 atoms, 2 k-points, 10 steps) on 16 vCPUs, summing to 18 min.", "r²SCAN single point, 8 runs: from 28 s (60 atoms, 6 k-points, cell with vacuum) to 5.2 min (240 atoms, 4 k-points, cell with vacuum) on 16 vCPUs (AMD EPYC), summing to 13 min.", "r²SCAN single point, 3 runs: from 53 s (30 atoms, 24 k-points) to 74 s (60 atoms, 4 k-points, cell with vacuum) on 4 vCPUs (AMD EPYC), summing to 3.2 min.", "r²SCAN single point with band energies, 3 runs (cell with vacuum): from 2.0 min (90 atoms, 6 k-points, bands at 14 k-points) to 17 min (240 atoms, 4 k-points, bands at 9 k-points) on 16 vCPUs (AMD EPYC), summing to 23 min.", "r²SCAN single point with band energies, 2 runs (30 atoms, bands at 1 k-point): 31 s (18 k-points) and 35 s (32 k-points) on 4 vCPUs (AMD EPYC).", "HSE06 single point (30 atoms, 32 k-points): 70 s on 16 vCPUs (AMD EPYC).", "HSE06 single point (60 atoms, 4 k-points, cell with vacuum): 47 min on 16 vCPUs (AMD EPYC).", "HSE06 single point (90 atoms, 2 k-points, cell with vacuum): 48 min on 32 vCPUs (Intel Xeon).", "Together these used 59 vCPU-hours.", "These runs were for 3 cuts of its faces together."]}}